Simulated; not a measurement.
{"formula": "HgSb2F12", "space_group": "P-1", "property": "electric field gradients and quadrupole couplings", "method": {"name": "r²SCAN+rVV10", "program": "dft", "known_error": "These runs use's own PAW data, which differ from the ground state's."}, "notes": ["The gradients are for atoms at rest. Vzz is the tensor's principal value of largest size. A coupling is the size of eQVzz/h, for the isotope's tabulated quadrupole moment Q (Stone, IAEA, INDC(NDS)-0833, 2021). A site's number counts its element's sites in the structure's order.", "Spin–orbit coupling is left out, which can move the gradients at and beside Hg and Sb. In our tests it moved some heavy elements' by next to nothing, and Bi's in Bi₂Se₃ by over half.", "We haven't compared a gradient at Hg with measurement, so the known error doesn't cover it.", "The remaining notes are on the crystal's structure and ground state.", "The gap of a halide in r²SCAN+rVV10 is typically 25 to 35% too narrow, by our tests."], "values": {"sites": {"Hg": {"Vzz_1e21_V_per_m2": 8.25, "asymmetry": 0.3, "Vzz_axis": "at 71° to its shortest bond (to F)", "isotope": "201Hg", "quadrupole_coupling_size_MHz": 77.2, "highest_NQR_line_MHz": 39.2}, "Sb": {"Vzz_1e21_V_per_m2": 4.36, "asymmetry": 0.23, "isotope": "121Sb", "quadrupole_coupling_size_MHz": 57.2, "highest_NQR_line_MHz": 17.0}, "F1": {"Vzz_1e21_V_per_m2": 16.5, "asymmetry": 0.07}, "F2": {"Vzz_1e21_V_per_m2": 17.2, "asymmetry": 0.03}, "F3": {"Vzz_1e21_V_per_m2": 14.9, "asymmetry": 0.26}, "F4": {"Vzz_1e21_V_per_m2": 17.8, "asymmetry": 0.02}, "F5": {"Vzz_1e21_V_per_m2": 14.6, "asymmetry": 0.38}, "F6": {"Vzz_1e21_V_per_m2": 16.4, "asymmetry": 0.22}}}, "structure": {"cell": {"a": 5.044, "b": 5.473, "c": 8.618, "alpha": 103.39, "beta": 91.65, "gamma": 113.85}, "sites": [["Hg", "1a", 0, 0, 0], ["Sb", "2i", 0.2473, 0.4754, 0.726], ["F", "2i", 0.1491, 0.7485, 0.2774], ["F", "2i", 0.1897, 0.7218, 0.627], ["F", "2i", 0.23, 0.711, 0.9305], ["F", "2i", 0.3023, 0.2534, 0.5439], ["F", "2i", 0.3249, 0.2648, 0.8604], ["F", "2i", 0.3373, 0.2963, 0.224]], "relaxed_in": "r²SCAN+rVV10", "starting_structure": "a guess, made by putting other elements into another crystal's structure, and relaxing or resizing it with learned potentials"}, "ground_state": {"method": "r²SCAN+rVV10", "program": "dft", "energy_above_hull_meV_per_atom": 0, "magnetic_order": "none"}, "run_times": {"this_property": ["r²SCAN+rVV10 single point with electric field gradients (15 atoms, 216 k-points): 50 s on 4 vCPUs (Intel Xeon)."]}}